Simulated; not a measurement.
{"formula": "SiC", "space_group": "P6_3mc", "property": "spin–orbit splittings at the band edges", "method": {"name": "r²SCAN with spin–orbit coupling", "program": "dft", "known_error": "In our tests on 11 semiconductors with no atom heavier than tellurium, r²SCAN's split-off energies were typically 5% under the measured ones (in Carrier and Wei, arXiv:cond-mat/0403409), while its gaps are usually too narrow, and its spin splittings have had only one test against measurement (Sakano et al., arXiv:1205.3005)."}, "notes": ["The bands, and so the gap, were made self-consistent with spin–orbit coupling, with no atom moved.", "The remaining notes are on the crystal's structure and ground state.", "The gap in r²SCAN is typically 20 to 30% too narrow, by our tests."], "caution": "The crystal's structure or ground state is in some doubt; see the notes after the results.", "structure": {"cell": {"a": 3.079, "c": 20.137}, "sites": [["Si", "2a", 0, 0, 0], ["Si", "2b", "1/3", "2/3", 0.1249], ["Si", "2b", "1/3", "2/3", 0.3751], ["Si", "2b", "1/3", "2/3", 0.75], ["C", "2a", 0, 0, 0.0938], ["C", "2b", "1/3", "2/3", 0.2186], ["C", "2b", "1/3", "2/3", 0.4688], ["C", "2b", "1/3", "2/3", 0.844]], "relaxed_in": "r²SCAN", "starting_structure": "a measured one from the Crystallography Open Database"}, "values": {"r²SCAN_gap_without_the_coupling_eV": 2.13, "r²SCAN_gap_with_the_coupling_eV": 2.13, "valence_top_at": "Γ", "conduction_bottom_at": "M", "valence_spin_splitting_meV": 0, "valence_spin_splitting_coefficient_α_eV_Å": "under 0.05", "conduction_spin_splitting_meV": 0, "conduction_spin_splitting_coefficient_α_eV_Å": "under 0.05"}, "measured": ["The measured band gap is 2.8 eV, the lowest indirect exciton gap, at an unstated temperature, taken here to be of the form with space group P6_3mc (quoted by Adachi, Optical Constants of Crystalline and Amorphous Semiconductors, 1999).", "A measured gap includes the effects of vibrations and of spin–orbit coupling, which usually narrow it, and an optical one is lower again by the exciton's binding. Where the gap is indirect, a value that isn't said to be direct or indirect may be the lowest direct gap.", "Measured: band gap 2.86 eV (8H, indirect, exciton gap)."], "ground_state": {"method": "r²SCAN", "program": "dft", "energy_above_hull_meV_per_atom": 0, "magnetic_order": "none"}, "notes_on_the_results": {"notes": ["Without the coupling, neither edge is a threefold level that lies clear of the other bands, so no split-off energy is given.", "Spins at the valence edge: the band's two branches lie within 1 meV of each other. Near Γ they have no splitting that is linear in k, or one with a coefficient under 0.05 eV Å.", "Spins at the conduction edge: the band's two branches lie within 1 meV of each other. Near M they have no splitting that is linear in k, or one with a coefficient under 0.05 eV Å.", "The remaining notes are on the crystal's structure and ground state.", "One structure of this formula that might lie lower, SiC (a second form in space group R3m, with 98 atoms in its primitive cell), went uncalculated, so the energy above the hull may be too low."]}, "run_times": {"this_property": ["r²SCAN+SOC single point with band energies (16 atoms, 128 k-points, with a search for the band edges over many further k-points): 46 s on 16 vCPUs (AMD EPYC)."]}}